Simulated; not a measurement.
{"formula": "Ag8SnSe6", "space_group": "Pmn2_1", "property": "the band gap in LAK, TASK, mTASK or HLE17, semilocal stand-ins for a hybrid", "method": {"name": "a meta-GGA made for gaps, starting from the crystal as relaxed in r²SCAN", "program": "VASP 6.6.1", "settings": {"functional": "TASK"}, "run_in": "TASK", "in_general": "Each meta-GGA is self-consistent on the ground state's structure and magnetic order, without spin–orbit coupling. Against measured gaps, our mean signed errors for s–p semiconductors and for insulators over 4.5 eV were: TASK +0.1 and −0.5 eV, mTASK +0.4 and +0.5, LAK −0.2 and −2.4, HLE17 −0.3 and −1.7, and r²SCAN −0.6 and −2.5. All were low for oxides with empty d shells, and TASK averaged −0.7 in oxides and fluorides. VASP gives the levels, and our own scripts find the band edges. Any check in GPAW calls Libxc through a wrapper of our own for LAK and HLE17, and makes some of its PAW files afresh."}, "values": {"band_gap_in_TASK_in_eV": 0.86, "excess_of_the_least_direct_gap_over_the_band_gap_in_TASK_in_eV": 0}, "structure": {"cell": {"a": 8.057, "b": 7.843, "c": 11.028}, "sites": [["Ag", "2a", 0, 0.1224, 0], ["Ag", "2a", 0, 0.2096, 0.4288], ["Ag", "4b", 0.2181, 0.6663, 0.0978], ["Ag", "4b", 0.212, 0.612, 0.8244], ["Ag", "4b", 0.1921, 0.0338, 0.2226], ["Sn", "2a", 0, 0.7486, 0.475], ["Se", "2a", 0, 0.3128, 0.2031], ["Se", "2a", 0, 0.5007, 0.6225], ["Se", "2a", 0, 0.7915, 0.9561], ["Se", "2a", 0, 1.0051, 0.613], ["Se", "4b", 0.2405, 0.2538, 0.8479]], "relaxed_in": "r²SCAN", "starting_structure": "a measured one from the Crystallography Open Database"}, "notes_on_the_results": {"notes": ["Band gap in TASK, by VASP, on the structure that r²SCAN gave: 0.86 eV, direct, at Γ.", "Band gap in r²SCAN itself, by our DFT code in the ground state: 0.37 eV, direct, at Γ."]}, "run_times": {"this_calculation": ["VASP, TASK ground state and band-edge search (30 atoms, 36 k-points): 57 min on 16 vCPUs (AMD EPYC)."]}}